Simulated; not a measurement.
{"formula": "AgCrSnSe3", "space_group": "Cmcm", "property": "lattice thermal conductivity", "of": {"temperature_K": 600}, "method": {"name": "the phonons' Boltzmann equation with three-phonon, four-phonon and isotope scattering but none by spins, and wave-like tunnelling between branches, on forces from r²SCAN", "program": "The DFT code, phono3py 4.13 and FourPhonon 1.3, with our own scripts for the force constants", "known_error": "In our tests near 300 K, some in PBEsol, crystals that were too anharmonic for this method or had imaginary modes came out at 0.3 to 4 times the measured value."}, "notes": ["The crystal is taken as perfectly ordered, and any mixing of its elements on one kind of site, as in a solid solution, would usually lower the conductivity, and greatly if their masses differ widely.", "The forces are those of the antiferromagnetic state that was calculated, at 0 K. Heat that the spins carry is left out, and so is their scattering of phonons. That scattering would lower the lattice's part, above all where the spins are disordered. In our test at 300 K, MnF₂, MnO and MnTe, and NiO and Fe₂O₃ with a U, came out at 0.7 to 1.4 times their measured conductivities, but Cr₂O₃ at 3.4 times.", "Wavevectors q are in the reciprocal axes of the conventional cell.", "The values leave out spin–orbit coupling.", "The remaining notes are on the crystal's structure and ground state.", "r²SCAN can choose the wrong magnetic order, or give one to a crystal that really has none."], "caution": "Some of these results are doubtful; see the notes after them.", "structure": {"cell": {"a": 3.771, "b": 14.63, "c": 10.288}, "sites": [["Ag", "4c", 0, 0.3225, 0.25], ["Cr", "4a", 0, 0, 0], ["Sn", "4c", 0, 0.6703, 0.25], ["Se", "4c", 0, 0.0372, 0.25], ["Se", "8f", 0, 0.3835, 0.0194]], "relaxed_in": "r²SCAN", "starting_structure": "a calculated one from the Open Quantum Materials Database"}, "values": {"conductivity_W_per_m_K": null}, "ground_state": {"method": "r²SCAN", "program": "dft", "energy_above_hull_meV_per_atom": 56, "magnetic_order": "antiferromagnetic"}, "notes_on_the_results": {"notes": ["The conductivity isn't settled, since at 600 K the calculated widths of its phonons are on average 30.0% of their frequencies, counting none as over 100%, and we trust this perturbation theory only up to 8%. Without four-phonon scattering, whose calculated rates are unsure once they are so high, the mean width would be 18.3%. The fitted force constants give no imaginary phonon.", "The solution itself came to 0.42 W/(m K), as a mean over directions. That and the figures below may be far off, and count as no values. In our tests, crystals that were too anharmonic mostly came out at 0.4 to 0.9 times their measured conductivities, but CuI at 4 times. The force constants were fitted to the forces in 58 randomly displaced supercells, with Born charges found by perturbation theory with PBEsol+U, on the crystal as relaxed in that, with a U of 2.8 eV on Cr.", "By direction, the solution came to 0.45 W/(m K) along a, 0.28 along b and 0.51 along c. These values by direction aren't settled, since the mesh of phonons is too coarse for them.", "The heat capacity is 1.73 MJ/(m³ K). In displacements as large as classical thermal motion's, the cubic forces are 29% of the harmonic ones. The strongest bonds set that figure, which says little of a loosely held atom. Over all the modes, most of which carry little heat, the phonons' widths are on average 30.0% of their frequencies, and would be 18.3% without four-phonon scattering. Four-phonon collisions make 43% of the scattering of those that carry the heat.", "Half of the heat is carried by phonons below 52 cm⁻¹, and nine tenths below 187, in a spectrum that reaches 274. Half is carried by free paths of over 1.0 nm, in modes that hold 2.5% of the heat capacity. Half is carried by phonons that are faster than 1.5 km/s, and half by those that live longer than 0.69 ps. These medians follow whichever modes still carry the heat, so more scattering can raise them.", "By frequency, in steps of 25 cm⁻¹ from zero, the shares of the heat are 41, 8, 13, 6, 6, 11, 4, 2, 2 and 3%, with 4% above 250. By branch, counted from the lowest at each wavevector, the first 6 carry 28, 12, 5, 1, 3 and 2%, and the other 30 together 48%.", "These are the 8 modes with the largest shares of the heat on this mesh of 750 wavevectors, each with its number of equivalent wavevectors, its frequency, speed and lifetime, and their joint share: branch 1 at q = (0, 1/5, 0), ×2, 7 cm⁻¹, 1.6 km/s, 120 ps, 7.9%; branch 2 at q = (0, 0, 1/5), ×2, 13 cm⁻¹, 1.9 km/s, 24 ps, 3.7%; branch 1 at q = (0, 0, 1/5), ×2, 10 cm⁻¹, 1.7 km/s, 26 ps, 3.1%; branch 1 at q = (0, 1/5, 1/5), ×4, 10 cm⁻¹, 1.4 km/s, 16 ps, 2.1%; branch 2 at q = (0, 1/5, 1/5), ×4, 15 cm⁻¹, 1.8 km/s, 9.5 ps, 2.0%; branch 1 at q = (1/15, 0, 0), ×2, 11 cm⁻¹, 1.8 km/s, 14 ps, 1.8%; branch 3 at q = (0, 1/5, 0), ×2, 12 cm⁻¹, 2.6 km/s, 5.2 ps, 0.9%; branch 1 at q = (1/15, 1/5, 0), ×4, 12 cm⁻¹, 1.5 km/s, 5.7 ps, 0.7%. The modes nearest Γ also stand for the longer waves that the mesh misses, so their shares, and those of the lowest frequencies, depend on the mesh. The four-phonon rates are sampled at random, so the lifetime and share of a mode that is scattered mostly that way can be far off.", "It would be 94% higher without four-phonon scattering, the same with one isotope of each element, and the same by relaxation times, which treat every collision as resisting the flow. The rise without four-phonon scattering is more than those collisions' share suggests, partly since it rests on modes with little other scattering, which are sampled coarsely. Tunnelling between modes gives 51% of it, or 0.21 W/(m K), which is left out of the shares of the heat above. Our own correction for the longest sound waves, which phono3py's mesh samples poorly, gives 5% of the conductivity. In grains of 100 nm, whose walls scatter every phonon, it is 0.39 W/(m K), or 93% as much. That includes 0.21 W/(m K) of tunnelling, which was calculated again with the walls' scattering added to the modes' widths. Of the heat in those grains, tunnelling aside, half is carried below 66 cm⁻¹ and nine tenths below 200, and the lowest three branches carry 39%. Tunnelling isn't calculated again for the mean values without four-phonon scattering and with one isotope of each element, but is held at 0.21 W/(m K).", "By the fitted force constants, the lowest optical mode at Γ is 36 cm⁻¹, moving the atoms mostly along a, with 87% of its kinetic energy on Ag; and the lowest mode of the waves that double the cell, at q = (1/2, 1/2, 0), is 12 cm⁻¹, moving the atoms mostly along a, with 87% of its kinetic energy on Ag and 11% on Sn. Under 40 cm⁻¹ the fit can be off by tens of cm⁻¹, and can hide a weak instability. A mode can be low because its atoms are heavy, so these shares needn't show which atom is held most loosely.", "At 600 K its phonons are strongly damped. Heat then also shifts their frequencies, which is left out, and can change the value by a third or more.", "Its harmonic spectrum, by frozen waves, leaves it unsettled whether any mode is imaginary.", "The remaining notes are on the crystal's structure and ground state.", "Without a U, the gap in r²SCAN of a compound with moments on an open d shell can be several times too narrow."]}, "run_times": {"this_property": ["Drawing of randomly displaced supercells: 2 s on 4 vCPUs (Intel Xeon).", "r²SCAN single point, 62 runs (spin-polarised): from 38 s (72 atoms, 5 k-points) to 5.3 min (96 atoms, 2×2×2 k-mesh) on 16 vCPUs, summing to 96 min.", "PBEsol+U single point, 12 runs (24 atoms, spin-polarised): from 16 s (12 k-points, light settings) to 53 s (20 k-points) on 4 vCPUs (AMD EPYC), summing to 7.0 min.", "PBEsol+U single point, 2 runs (24 atoms, spin-polarised): 25 s (84 k-points) and 30 s (96 k-points) on 16 vCPUs (AMD EPYC).", "PBEsol+U search for the lowest filling of the orbitals, 2 runs (24 atoms, 6 k-points, spin-polarised, light settings): 33 to 44 s each on 4 vCPUs (AMD EPYC).", "PBEsol+U relaxation, 2 runs (24 atoms, spin-polarised): 29 s (40 k-points, 2 steps) and 44 s (32 k-points, 8 steps) on 16 vCPUs (AMD EPYC).", "PBEsol+U single point with band energies, 3 runs (24 atoms, 84 k-points, spin-polarised): from 30 s (bands at 15 k-points) to 44 s (bands at 77 k-points) on 16 vCPUs (AMD EPYC), summing to 1.8 min.", "PBEsol+U DFPT permittivity and Born charges with their ground state (24 atoms, 84 k-points, 264-point k-mesh for the density and further k-points of its own for the field's response, spin-polarised): 9.7 min on 32 vCPUs (Intel Xeon).", "phono3py and FourPhonon, phonon Boltzmann transport with three-phonon scattering and randomly sampled four-phonon processes, after a fit of force constants to given forces (12 atoms, 750 three-phonon q-points): 4.8 min on 16 vCPUs (AMD EPYC).", "Together these used 34 vCPU-hours."]}}